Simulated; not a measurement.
{"film": "amorphous In–Ga–Zn oxide (In:Ga:Zn = 10:1:1)", "defect": "an oxygen vacancy", "method": "Plane-wave PAW DFT in VASP 6.6.1, with the potentials In_d, Ga_d_GW, Zn, O and H, at 450 eV, in a periodic amorphous cell of about 72 metal atoms, made self-consistent at the one k-point (¼, ¼, ¼). Each run begins with a rough one in PBEsol, which in a charged cell gives a BRMIX warning, as it starts from neutral atoms. Every run is a single point at a structure that r²SCAN relaxed in our DFT code, in a cell that a learned potential had quenched. A defect's structure is a minimum from a search about one site. It needn't be the lowest there, nor its charge the stable one. The cell has one defect for about 100 O, and a uniform background cancels any charge. Its O are matched to the perfect film's by the least movement, which also names any vacant site, and a distance from the defect is from the nearest of that site and its H. The O K edge is the absorption of X-rays by one O's 1s electron, in the dipole approximation, as the mean of three polarisations. The cell is made self-consistent, without spin, with a whole 1s electron or half of one taken from that O and from the cell, in the meta-GGA r²SCAN or LAK. With that density held, the empty levels are found at four special k-points. A line's energy is its level, plus the cost in total energy of the whole hole in the same functional, plus one constant for each method, which puts crystalline ZnO's highest peak at 537.6 eV, the median of seven published spectra, which span 1.1 eV. Lines are Gaussians, 1 eV wide at half height, and there are no vibrations or excitations of a second electron. Everything is for 528 to 548 eV. The edge is where the cross-section first reaches 0.25 Mb, the mean energy is weighted by it, and a peak is a maximum that stands out by 3% of the highest. An initial-state shift is the depth of r²SCAN's 1s level with no hole, less the mean in the perfect cell. For that, the levels of the half of the atoms that lie furthest from the defect are aligned with the perfect cell's. The O is the hydroxyl's, or at a vacancy the one within 4 Å whose level the vacancy changes most, up or down. It's compared with the O at the same site of the perfect film. A film's spectrum would be the mean over all its O. In, Ga and Zn count as bonded to O within 2.65, 2.35 and 2.5 Å, and to H within 2.45, 2.2 and 2.25, and H to O within 1.3.", "film's_making": "The film is modelled by 7 cubic, periodic and stoichiometric cells of 177 atoms, with no surface and no hydrogen of their own. A learned potential cooled each from a melt, at 30 K/ps from 1,900 to 700 K, at no pressure. Most compositions were cooled more slowly, but those like this one then tend to crystallise. 1 more of this film's cells was dropped for beginning to crystallise. r²SCAN relaxed the cells to zero pressure, though a cube keeps a shear stress of about 1 GPa, and aged them: it put a vacancy (neutral, and +2) or a proton at each O, or a hydride beside each metal atom, relaxed, undid that and relaxed again, and kept any form that was over 0.04 eV lower with no O–O or metal–metal bond. A wider search can still find lower ones. A sputtered or ALD film isn't made so, and its structure may differ.", "known_errors": "At three sites in r²SCAN with a whole hole, a 3×3×3 mesh in place of the four k-points changed the cross-section by 1% on average, and moved the edge and peaks by at most 0.1 eV, though a faint peak can come or go. No larger cell was tried, and no second code has repeated a spectrum.", "lab_check": "Six measured peaks of crystalline β-Ga₂O₃, In₂O₃ and Mg(OH)₂ were compared with our nearest ones. On the scale that we had fixed beforehand, from the highest peaks of ZnO and MgO, r²SCAN's with a whole hole were 1.0 eV off on average, or 30% of the peaks' spacing, which misses our bar of 15%. That matched different peaks of MgO, so after seeing the spectra we set the scale here on ZnO alone. On it the miss is 0.5 eV (15%) with a whole hole in either functional, which is no fresh test. Half a hole does as well on the oxides, but gives no separate first peak in the hydroxide. The heights weren't checked, and we found no measured spectrum of a film like these or of a defect.", "series": "O K edges: oxygen vacancies in amorphous In–Ga–Zn oxide (In:Ga:Zn = 10:1:1)", "cell": {"name": "cell 3, site 150", "atoms_with_no_defect": "In60 Ga6 Zn6 O105", "side_Å": 13.24, "film's_density_g/cm³": 6.57}, "charge": "0", "metals_about_the_vacant_site_in_the_perfect_film": "In2Zn", "atoms_within_4_Å_of_the_defect_or_described_below,_by_their_numbers_in_this_cell,_xyz_in_Å": "the vacant site: 0.00 0.00 0.00; In 26: 0.08 -1.47 0.93; In 13: -1.37 1.23 0.21; Zn 70: 0.24 -0.36 -2.08; O 118: 0.55 2.17 -1.33; O 82: -1.69 -0.72 -2.06; O 156: 2.29 0.04 -1.64; O 124: 0.04 2.39 1.61; O 153: -2.76 -0.07 1.26; O 74: 1.59 -2.76 0.26; O 163: -1.12 -3.05 -0.38; O 78: 0.95 -0.87 3.02; O 158: 2.63 1.48 1.50; O 110: 0.93 -2.26 -2.33; In 21: 0.96 1.17 3.08; In 19: 1.62 3.05 0.35; O 146: -2.42 2.12 -1.54; O 127: -1.16 -2.54 2.33; O 147: -1.44 0.80 3.50; In 34: 3.86 0.57 -0.19; O 98: 0.69 0.69 -3.82", "about_this_form": ["In r²SCAN this form's highest filled level lies over the conduction edge or within 0.3 eV of it, so in a larger cell the band may take its electrons.", "The perfect film here is a lower form of the cell, to which the search for this defect led."], "O": "atom 118", "is": "the most changed O within 4 Å", "neighbours_(and_how_many_O_each_metal_has)": "In at 2.08 Å (6 O), In at 2.18 Å (6 O), In at 2.26 Å (6 O), In at 2.63 Å (5 O)", "from_the_defect_Å": 2.6, "in_the_perfect_film": "In at 2.04 Å (5 O), In at 2.14 Å (6 O), In at 2.17 Å (6 O)", "moved_from_there_Å": 0.2, "initial-state_shift_in_r²SCAN_eV": -0.08, "of_which_the_change_from_the_perfect_film_eV": 0.35, "absorption_in_the_perfect_film": {"cross-section_in_Mb_at_every_0.5_eV_from_528_eV": {"r²SCAN, whole hole": "0.00 0.00 0.00 0.01 0.02 0.06 0.13 0.26 0.46 0.72 1.00 1.10 0.79 0.52 0.52 0.64 0.76 0.73 0.67 0.65 0.69 0.72 0.72 0.71 0.61 0.48 0.40 0.36 0.35 0.35 0.34 0.32 0.30 0.30 0.31 0.32 0.34 0.36 0.36 0.38 0.38", "r²SCAN, half a hole": "0.00 0.00 0.01 0.02 0.05 0.10 0.18 0.30 0.46 0.72 1.05 1.10 0.81 0.62 0.66 0.81 0.87 0.83 0.77 0.78 0.83 0.85 0.89 0.91 0.81 0.65 0.52 0.48 0.45 0.43 0.40 0.37 0.36 0.35 0.36 0.38 0.39 0.39 0.41 0.41 0.39", "LAK, whole hole": "0.00 0.00 0.00 0.01 0.03 0.06 0.14 0.27 0.47 0.71 0.96 1.05 0.78 0.52 0.52 0.64 0.74 0.70 0.63 0.61 0.66 0.69 0.68 0.67 0.59 0.48 0.41 0.36 0.35 0.35 0.33 0.32 0.30 0.30 0.30 0.32 0.34 0.35 0.36 0.37 0.37"}, "peaks_in_eV_(and_Mb)": {"r²SCAN, whole hole": "533.4 (1.11), 536.1 (0.76), 538.4 (0.72)", "r²SCAN, half a hole": "533.3 (1.13), 535.9 (0.87), 539.4 (0.92)", "LAK, whole hole": "533.4 (1.06), 536.1 (0.74), 538.4 (0.69)"}, "edge_eV": {"r²SCAN, whole hole": 531.46, "r²SCAN, half a hole": 531.31, "LAK, whole hole": 531.44}, "mean_energy_eV": {"r²SCAN, whole hole": 538.26, "r²SCAN, half a hole": 538.38, "LAK, whole hole": 538.27}}, "absorption_with_the_defect": {"cross-section_in_Mb_at_every_0.5_eV_from_528_eV": {"r²SCAN, whole hole": "0.00 0.00 0.00 0.01 0.04 0.09 0.17 0.33 0.54 0.74 1.00 1.15 0.94 0.64 0.53 0.56 0.65 0.68 0.66 0.64 0.66 0.68 0.69 0.63 0.52 0.44 0.40 0.37 0.34 0.33 0.31 0.28 0.26 0.27 0.29 0.32 0.37 0.42 0.44 0.45 0.42", "r²SCAN, half a hole": "0.00 0.00 0.02 0.05 0.09 0.14 0.26 0.42 0.54 0.75 1.08 1.23 0.99 0.74 0.68 0.77 0.81 0.80 0.78 0.78 0.80 0.84 0.86 0.78 0.66 0.58 0.53 0.46 0.43 0.39 0.36 0.33 0.31 0.32 0.34 0.39 0.43 0.45 0.48 0.47 0.43", "LAK, whole hole": "0.00 0.00 0.00 0.01 0.05 0.09 0.17 0.34 0.54 0.73 0.98 1.11 0.90 0.62 0.52 0.54 0.63 0.65 0.63 0.61 0.63 0.65 0.65 0.60 0.50 0.42 0.40 0.37 0.34 0.33 0.31 0.28 0.26 0.26 0.29 0.32 0.37 0.42 0.45 0.44 0.40"}, "peaks_in_eV_(and_Mb)": {"r²SCAN, whole hole": "533.4 (1.15), 538.9 (0.69)", "r²SCAN, half a hole": "533.4 (1.23), 538.8 (0.87), 547.2 (0.48)", "LAK, whole hole": "533.4 (1.11), 536.4 (0.66), 538.8 (0.65), 547.2 (0.45)"}, "edge_eV": {"r²SCAN, whole hole": 531.29, "r²SCAN, half a hole": 530.97, "LAK, whole hole": 531.26}, "mean_energy_eV": {"r²SCAN, whole hole": 538.17, "r²SCAN, half a hole": 538.16, "LAK, whole hole": 538.19}}, "change_from_the_perfect_film_eV": {"edge": {"r²SCAN, whole hole": -0.18, "r²SCAN, half a hole": -0.35, "LAK, whole hole": -0.18}, "mean energy": {"r²SCAN, whole hole": -0.09, "r²SCAN, half a hole": -0.22, "LAK, whole hole": -0.08}}, "run_times": ["r²SCAN ground state, with core levels and field gradients, in VASP, 2 runs (176 to 177 atoms): 674 to 779 s each on 16 vCPUs (AMD EPYC, Intel Xeon).", "r²SCAN single point with a core hole, and its absorption at that density, in VASP, 2 runs (176 to 177 atoms): 1,834 to 2,439 s each on 16 vCPUs (AMD EPYC, Intel Xeon).", "r²SCAN single point with half a core hole, and its absorption at that density, in VASP, 2 runs (176 to 177 atoms): 2,728 to 3,302 s each on 16 vCPUs (AMD EPYC).", "LAK single point with a core hole, and its absorption at that density, in VASP, 2 runs (176 to 177 atoms): 2,334 to 3,018 s each on 16 vCPUs (AMD EPYC).", "LAK ground state, with core levels and field gradients, in VASP, 2 runs (176 to 177 atoms): 1,121 to 1,180 s each on 16 vCPUs (AMD EPYC)."]}